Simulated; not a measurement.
{"material": "amorphous SiO₂/largely crystalline HfO₂ with an oxide layer of 75% Y and 25% Ge", "family": "dipole layers between amorphous silica and largely crystalline hafnia", "design": {"dopant": "Y", "codopant": "Ge", "share": 25}, "added_cations_1e14_per_cm2": {"Ge": 1.81, "Y": 5.44}, "method": "Learned potentials made this structure. NEP89 quenched the two films, and PET-MAD relaxed them, and then, with every mass set to 25 u, melted the middle of the stack at 5000 K, held it at 3200 K for 4.5 ps, cooled it to 1400 K in 9 ps and then to 100 K, and relaxed it. r²SCAN at 500 eV (PAW, Γ point, dipole correction) then relaxed it for up to 12 steps, towards 0.12 eV/Å. Atoms tagged 0 stayed where the potentials put them, and those tagged 2 moved as one body. The undoped stacks' and crystalline oxides' values were calculated beforehand in the DFT code, with the same PAW files. A threshold shift is the vacuum step of a blank, which is the same stack with a layer of HfO₂, less this stack's.", "check_against_measurements": "This method missed its check: for six elements, differences between mean shifts were 0.32 V off, where 0.25 was allowed and predicting no change gives 0.44. That supports a large change's direction, and not its size. The other quantities are unchecked. No measured shift was compared for Ge. Measured with Y alone, in other stacks: −0.14 V for 0.1 nm of its oxide, and −0.22 V for 0.7 nm (Zheng et al., IEEE Transactions on Electron Devices, 2022).", "limits": "There is no silicon channel, gate metal or fixed charge, and the layer was put at the interface by hand. The potentials have no explicit long-range electrostatics. PET-MAD's energies favour large dipoles more than r²SCAN's do, so it probably exaggerates differences between layers. The slab's free faces can set its gap. The melt's height is fixed by an assumed volume for each oxide, which the added thickness mostly repeats.", "note": "This is one small glass. Its step scatters from glass to glass by 0.6 to 1.2 V, depending on the layer, so only the mean of many is a prediction. A state's shares are as the DFT code divides it among the atoms, and another division would give other shares.", "zero_of_the_shifts": "The blank only adds HfO₂ to HfO₂, which should shift nothing, yet its vacuum step lies 0.26 ± 0.05 V from that of the stack with no layer, for an unknown cause. So the zero of these shifts is unsure by about that much, and those from the blank were mostly more negative than the measured ones.", "threshold_shift_of_all_cells_V": {"mean": -0.322, "standard_error": 0.075, "cells": 128, "mean_from_the_stack_with_no_layer": -0.057}, "r2SCAN": {"vacuum_step_hafnia_less_silica_eV": -1.999, "slab_gap_eV": 3.822, "highest_filled_state_shares": {"O": 0.95, "Si": 0.03, "Hf": 0.0, "Y": 0.02, "Ge": 0.0}, "lowest_empty_state_shares": {"O": 0.4, "Si": 0.0, "Hf": 0.6, "Y": 0.0, "Ge": 0.0}, "threshold_shift_V": 0.093, "largest_force_left_eV_per_angstrom": 0.28, "dopants": {"Ge": {"effective_coordination_number": 3.92, "oxygen_bond_angstrom": 1.756, "share_of_its_oxygens_on_Si": 0.38, "share_of_its_oxygens_on_Hf": 0.25}, "Y": {"effective_coordination_number": 4.65, "oxygen_bond_angstrom": 2.225, "share_of_its_oxygens_on_Si": 0.52, "share_of_its_oxygens_on_Hf": 0.36}}, "Si_O_Si_bridges": 40, "oxygens_on_one_Si": 16, "O_O_bonds": 0}, "structure_from_the_learned_potentials": {"cell_angstrom": [10.5, 10.5, 29.0], "elements": "O O O O O Si O Si O O O O Si O Si O Si O Si O O O O Si O Si Si Si O Si O O O Si O Si Si O Si Si O O Si O O Si O Si O O O O O O O Si Si O O O O Si O O O O O O Si O O Si O Hf O O O O Hf Hf O O Hf O O Hf O O Hf O Hf O O O O O Hf O Hf O O O O O O O Hf O O O Hf Hf Hf O O Hf O Hf Hf O O O Hf Hf Hf O O O O O O Hf Hf Hf O O Hf O O O O O O Hf Y O Y O O O O Y O O Y O O Ge O Ge Y O Y O O", "tags": "000101110101011001100000000101101110000000101101110011000101111110111101122221211211221121212222121122221221211221121212221111222112111211111212111111111111111111111", "positions_angstrom": [[1.98, 3.914, 7.832], [7.871, 2.614, 7.95], [5.545, 5.747, 6.454], [5.397, 8.218, 10.448], [4.013, 0.08, 5.874], [4.077, 8.964, 11.027], [1.917, 5.287, 12.521], [3.476, 8.099, 13.842], [9.98, 6.447, 5.072], [7.541, 0.167, 12.03], [4.756, 4.007, 8.222], [9.033, 10.428, 20.0], [0.583, 4.335, 8.562], [7.243, 9.72, 9.509], [0.792, 4.425, 11.641], [0.914, 9.46, 8.812], [7.845, 2.907, 6.335], [4.838, 8.892, 14.162], [2.199, 10.218, 9.345], [8.814, 4.104, 5.814], [8.344, 1.584, 5.5], [6.611, 7.559, 8.131], [1.002, 4.284, 5.419], [5.262, 9.753, 6.49], [1.362, 9.98, 6.298], [8.335, 0.04, 6.022], [10.143, 5.045, 5.913], [8.326, 10.215, 10.59], [5.351, 8.254, 5.867], [7.082, 6.004, 15.776], [9.476, 9.217, 10.976], [2.798, 0.661, 8.126], [10.124, 7.505, 13.221], [9.574, 6.918, 14.577], [5.022, 5.317, 10.549], [9.176, 7.733, 5.711], [5.084, 4.227, 6.652], [10.095, 8.07, 7.008], [2.203, 3.553, 6.244], [0.196, 9.522, 7.363], [6.27, 3.27, 6.084], [4.989, 9.603, 8.077], [5.599, 4.406, 11.784], [9.394, 0.018, 7.277], [8.926, 1.068, 9.947], [4.467, 3.946, 9.779], [2.123, 1.965, 5.939], [3.139, 5.07, 13.552], [8.434, 2.567, 13.037], [4.462, 4.339, 12.952], [6.756, 10.362, 6.361], [8.835, 9.25, 5.093], [9.77, 4.745, 12.198], [3.195, 8.21, 12.195], [10.26, 2.956, 8.735], [2.582, 0.539, 6.526], [6.294, 7.138, 6.584], [3.132, 8.961, 9.732], [7.734, 7.048, 5.903], [3.553, 6.495, 14.17], [8.291, 3.49, 10.436], [8.454, 3.841, 12.014], [5.391, 2.992, 10.908], [0.766, 4.948, 10.064], [1.784, 0.346, 10.76], [10.331, 5.324, 7.515], [3.025, 3.443, 10.117], [1.103, 2.9, 11.975], [8.815, 2.504, 9.264], [7.072, 4.671, 12.351], [3.7, 4.014, 5.836], [6.041, 8.762, 9.054], [3.686, 1.47, 13.667], [1.887, 7.658, 22.4], [5.385, 0.976, 23.928], [0.137, 1.289, 22.101], [5.384, 3.783, 23.865], [1.808, 5.082, 20.14], [8.888, 2.408, 22.395], [6.166, 3.345, 16.703], [1.903, 6.487, 16.716], [1.885, 0.976, 23.923], [3.63, 4.034, 19.721], [10.158, 5.493, 15.035], [5.388, 9.036, 23.874], [5.388, 7.66, 22.404], [8.061, 5.598, 17.032], [0.149, 2.454, 18.234], [3.638, 10.324, 23.499], [3.183, 8.299, 18.033], [0.139, 10.326, 23.497], [8.994, 5.002, 20.019], [3.636, 1.29, 22.107], [8.887, 6.223, 23.925], [5.382, 6.222, 23.927], [7.141, 9.068, 21.922], [2.149, 1.633, 18.279], [0.137, 6.542, 22.105], [8.916, 1.279, 18.479], [6.862, 5.937, 19.496], [1.885, 6.222, 23.921], [3.636, 6.543, 22.105], [1.883, 3.783, 23.86], [7.136, 6.544, 22.112], [3.866, 6.023, 19.242], [3.63, 3.812, 21.91], [0.134, 5.072, 23.49], [5.371, 8.444, 19.813], [0.136, 9.063, 21.919], [8.828, 2.556, 20.243], [0.19, 3.862, 19.78], [3.633, 5.072, 23.491], [5.386, 2.408, 22.398], [5.427, 4.42, 18.128], [6.553, 4.562, 15.244], [7.138, 10.326, 23.503], [10.179, 0.18, 13.524], [1.886, 2.408, 22.392], [7.312, 9.25, 19.676], [1.89, 9.034, 23.869], [8.886, 3.784, 23.864], [0.132, 3.814, 21.907], [1.916, 6.577, 18.722], [5.501, 6.758, 18.35], [0.09, 9.143, 19.868], [7.201, 0.103, 18.197], [7.135, 3.817, 21.912], [7.137, 1.293, 22.114], [8.888, 9.035, 23.877], [9.734, 10.443, 17.199], [2.736, 3.969, 14.789], [7.135, 5.073, 23.496], [7.155, 3.917, 19.772], [3.46, 9.407, 19.62], [8.851, 7.879, 20.274], [8.892, 0.977, 23.925], [8.916, 6.442, 18.631], [1.885, 8.027, 20.314], [2.77, 3.558, 17.967], [7.52, 8.03, 18.083], [0.178, 5.252, 18.227], [3.646, 9.066, 21.918], [5.808, 6.816, 16.394], [8.888, 7.662, 22.405], [1.025, 4.588, 16.288], [4.482, 10.443, 11.549], [1.271, 8.722, 16.453], [2.155, 8.775, 14.488], [7.519, 0.395, 14.67], [0.129, 7.783, 18.398], [9.825, 8.074, 15.762], [8.111, 9.392, 16.296], [3.825, 0.676, 18.889], [1.973, 2.53, 20.229], [2.954, 1.931, 11.581], [2.106, 1.554, 16.206], [7.882, 6.924, 14.707], [3.31, 2.245, 15.157], [5.386, 2.99, 20.294], [8.63, 0.849, 13.336], [5.556, 0.205, 13.415], [7.624, 2.83, 17.97], [0.6, 9.125, 12.315], [4.866, 2.096, 15.958], [1.447, 10.287, 18.988]]}, "structure_after_r2SCAN": {"cell_angstrom": [10.5, 10.5, 29.0], "elements": "O O O O O Si O Si O O O O Si O Si O Si O Si O O O O Si O Si Si Si O Si O O O Si O Si Si O Si Si O O Si O O Si O Si O O O O O O O Si Si O O O O Si O O O O O O Si O O Si O Hf O O O O Hf Hf O O Hf O O Hf O O Hf O Hf O O O O O Hf O Hf O O O O O O O Hf O O O Hf Hf Hf O O Hf O Hf Hf O O O Hf Hf Hf O O O O O O Hf Hf Hf O O Hf O O O O O O Hf Y O Y O O O O Y O O Y O O Ge O Ge Y O Y O O", "tags": "000101110101011001100000000101101110000000101101110011000101111110111101122221211211221121212222121122221221211221121212221111222112111211111212111111111111111111111", "positions_angstrom": [[1.98, 3.914, 7.832], [7.871, 2.614, 7.95], [5.545, 5.747, 6.454], [5.42, 8.336, 10.475], [4.013, 0.08, 5.874], [4.1, 9.069, 11.064], [1.952, 5.525, 12.374], [3.374, 8.436, 13.863], [9.98, 6.447, 5.072], [7.464, 0.341, 12.036], [4.756, 4.007, 8.222], [9.382, 11.699, 20.035], [0.583, 4.335, 8.562], [7.235, 9.8, 9.481], [0.808, 4.588, 11.624], [0.914, 9.46, 8.812], [7.845, 2.907, 6.335], [4.819, 9.038, 14.192], [2.173, 10.279, 9.344], [8.814, 4.104, 5.814], [8.344, 1.584, 5.5], [6.611, 7.559, 8.131], [1.002, 4.284, 5.419], [5.262, 9.753, 6.49], [1.362, 9.98, 6.298], [8.335, 0.04, 6.022], [10.143, 5.045, 5.913], [8.247, 10.354, 10.601], [5.351, 8.254, 5.867], [7.346, 7.009, 15.902], [9.422, 9.403, 11.003], [2.798, 0.661, 8.126], [10.42, 7.975, 13.324], [9.863, 7.749, 14.769], [4.917, 5.534, 10.397], [9.176, 7.733, 5.711], [5.084, 4.227, 6.652], [10.095, 8.07, 7.008], [2.203, 3.553, 6.244], [0.196, 9.522, 7.363], [6.27, 3.27, 6.084], [4.989, 9.603, 8.077], [5.59, 4.823, 11.713], [9.394, 0.018, 7.277], [8.812, 1.262, 10.06], [4.455, 4.061, 9.78], [2.123, 1.965, 5.939], [3.103, 5.452, 13.477], [8.256, 2.93, 12.873], [4.583, 5.038, 12.98], [6.756, 10.362, 6.361], [8.835, 9.25, 5.093], [9.798, 4.98, 12.155], [3.258, 8.273, 12.22], [10.26, 2.956, 8.735], [2.582, 0.539, 6.526], [6.294, 7.138, 6.584], [3.122, 9.069, 9.8], [7.734, 7.048, 5.903], [3.112, 6.845, 14.347], [8.312, 3.786, 10.305], [8.42, 4.205, 11.869], [5.385, 3.301, 11.046], [0.782, 4.991, 10.029], [1.765, 0.525, 10.71], [10.331, 5.324, 7.515], [3.049, 3.46, 10.121], [1.143, 3.093, 12.066], [8.787, 2.638, 9.267], [7.1, 5.141, 12.145], [3.7, 4.014, 5.836], [6.059, 8.792, 9.043], [3.923, 1.86, 13.778], [2.278, 8.982, 22.42], [5.775, 2.299, 23.948], [0.527, 2.613, 22.121], [5.774, 5.106, 23.886], [2.219, 6.375, 20.131], [9.278, 3.732, 22.415], [6.298, 4.352, 16.869], [2.359, 7.84, 16.748], [2.275, 2.3, 23.943], [4.009, 5.319, 19.727], [10.412, 6.368, 15.376], [5.779, 10.36, 23.894], [5.779, 8.984, 22.424], [8.285, 6.763, 17.23], [0.565, 3.661, 18.27], [4.028, 11.648, 23.519], [3.313, 9.777, 18.063], [0.529, 11.65, 23.517], [9.422, 6.257, 20.011], [4.027, 2.614, 22.128], [9.278, 7.547, 23.945], [5.773, 7.546, 23.947], [7.532, 10.392, 21.942], [2.548, 2.803, 18.336], [0.527, 7.866, 22.126], [9.311, 2.524, 18.502], [7.232, 7.152, 19.67], [2.276, 7.546, 23.941], [4.027, 7.867, 22.125], [2.274, 5.107, 23.88], [7.527, 7.867, 22.132], [4.232, 7.338, 19.191], [4.021, 5.136, 21.93], [0.525, 6.396, 23.51], [5.738, 9.694, 19.828], [0.527, 10.387, 21.939], [9.224, 3.825, 20.238], [0.616, 5.132, 19.768], [4.023, 6.396, 23.512], [5.776, 3.732, 22.418], [5.779, 5.631, 18.242], [6.822, 5.535, 15.45], [7.529, 11.65, 23.524], [10.096, 0.632, 13.466], [2.276, 3.731, 22.412], [7.681, 10.489, 19.694], [2.281, 10.358, 23.889], [9.276, 5.108, 23.884], [0.522, 5.138, 21.927], [2.286, 7.921, 18.742], [5.975, 7.911, 18.411], [0.469, 10.448, 19.891], [7.63, 1.278, 18.164], [7.525, 5.141, 21.932], [7.528, 2.617, 22.134], [9.279, 10.359, 23.897], [10.198, 11.595, 17.291], [2.762, 4.357, 14.711], [7.526, 6.397, 23.516], [7.547, 5.157, 19.787], [3.834, 10.714, 19.685], [9.232, 9.144, 20.286], [9.282, 2.3, 23.945], [9.35, 7.684, 18.646], [2.243, 9.294, 20.357], [3.202, 4.701, 17.917], [7.867, 9.208, 18.128], [0.63, 6.524, 18.218], [4.036, 10.39, 21.938], [6.097, 7.901, 16.439], [9.279, 8.986, 22.425], [1.692, 5.883, 16.285], [4.432, 10.559, 11.629], [1.617, 9.982, 16.364], [2.207, 9.47, 14.309], [7.504, 0.887, 14.63], [0.498, 9.089, 18.409], [10.151, 9.035, 15.815], [8.552, 10.489, 16.382], [4.277, 1.946, 18.917], [2.407, 3.869, 20.244], [2.954, 2.059, 11.655], [2.506, 2.018, 16.371], [8.188, 7.813, 14.79], [3.556, 2.792, 15.192], [5.769, 4.248, 20.338], [8.534, 1.249, 13.214], [5.583, 0.334, 13.462], [7.901, 3.957, 17.996], [0.596, 9.598, 12.252], [5.059, 3.113, 15.998], [1.876, 11.746, 19.485]]}, "run_times": ["melt and quench of 2 cells with the learned potential PET-MAD, 64 runs (165 atoms): 2,286 to 6,324 s each on 4 vCPUs (AMD EPYC, Intel Xeon).", "r²SCAN relaxation, 128 runs (165 atoms): 93 to 1,275 s each on 16 vCPUs (AMD EPYC, Intel Xeon).", "HSE06 single point, 4 runs (165 atoms): 415 to 929 s each on 16 vCPUs (AMD EPYC, Intel Xeon)."]}